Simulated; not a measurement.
{"what": "Modifying a surface, as before an etch: added HF, on fluorinated rutile GeO₂(110), with 5.6 terminal F and 5.6 bridging F per nm²", "coverage": "4 HF molecules in the cell, which is 3.7 per nm², or 2/3 for each (1×1) cell of the unreconstructed face", "series": "The coverage changes, through 1, 2, 4, 6 and 8 in the cell.", "method": "Plane-wave PAW DFT in our DFT code, with a smooth cutoff centred on 570 eV, a Γ-centred 2×2 mesh, a dipole correction, and Gaussian smearing of 0.02 eV, extrapolated to zero. Slabs and gases were relaxed in r²SCAN+rVV10. RPBE, rev-vdW-DF2 and HSE06 are single points on the r²SCAN+rVV10 structures and lattice, and of those only rev-vdW-DF2 has dispersion. The cell keeps the untreated lattice, so a modified layer can be strained. Energies have no zero-point, thermal or spin–orbit terms, and none is a barrier. Each slab's energy had a search for lower electronic states, spin-polarised ones included (a lighter one in HSE06). Each gas is the lowest of a few shapes, in each functional's own lowest spin, which needn't be the measured ground state.", "starting_surface": "F₂₄Ge₄₈O₈₄, over 107.1 Å². The slab was cut from the bulk crystal, with 4 trilayers, of which the lowest 2 are held. Some of the top layer's O were each exchanged for two F, at places that were sought with the learned potential PET-MAD and ranked in r²SCAN+rVV10. Its back has the same ending, which is held too. Binding on this face changes with the number of layers. On the bare slab, split water is bound about 0.1 eV (7%) more weakly than with five or six.", "search": "Basin hopping with short anneals, on the learned potentials PET-MAD-XS and PET-MAD-S (1.6), which have no spin, tried 6,677 structures, with the added atoms on the surface, in its bonds and beneath it. From the lowest, 200 more were tried on another learned potential. In at least one round the lowest there didn't count, as part of its layer had come off or stood too high. The lowest structures at a neighbouring coverage (after a further search) were also tried here, first on a learned potential. The structure shown was missed by this coverage's own search, and found by a further search from a neighbouring coverage's lowest. The surface's own atoms could move, but none was added or lost. A structure didn't count if a molecule had come off (but for a hydride that hydrogen bonds hold), if two like added atoms had bonded, if one lay among the held atoms, or if it stood over 6 Å above the starting top. DFT calculated 29 of them and relaxed 27, with PET-MAD-S choosing the optimiser's steps. The lowest in this cell needn't be the real surface's form, nor one that it can reach.", "known_errors": "This surface's values haven't been checked against measurements. On elemental metals, r²SCAN+rVV10 overbound 14 measured adatoms by a mean 12% of their bonds (0.41 eV), and RPBE erred by 5%. Against nine measured enthalpies of reactions among main-group gases, the bare electronic energies were off by a mean 2% (0.16 eV) in r²SCAN+rVV10, 8% in RPBE, 5% in rev-vdW-DF2 and 2% in HSE06. Against four of tungsten's fluorides, which also lack spin–orbit coupling, r²SCAN+rVV10 overbound by a mean 7% (0.9 eV). Removal energies haven't been checked against measurements, and aren't etch rates. They can jump by several eV between coverages, with how well the hole heals. Of about 1,600 whose remaining atoms another calculation also reached, a fifth were over 10% lower with the rest in its lowest known form. RPBE's removal energies can be far below the others'. In one test each on Si, TiN and HfO₂, relaxing the slabs in RPBE at its own volume raised them by 1, 5 and 19% (up to 0.65 eV), which closed under a fifth of that difference. A second search, twice as hard and from another seed, ended over 0.05 eV a cell above or below the first in 3 of 78 plain overlayers, and in 33 of 76 rebuilt layers. Those 33 differed by a median 3% of the mean reaction energy (0.04 eV), and four by over 10%. On the same structures and one k-point, VASP differed from our DFT code by a mean 0.7% in both 173 reaction energies (0.01 eV) and 100 removal energies (0.03 eV). Lower structures can still have been missed. A rebuilt layer's shift of levels depends on the structure that its search ended in, which all the methods share. In 76 such layers a second search moved it by a mean 22% (0.24 eV) in r²SCAN+rVV10, and by up to 2 eV, with a change of sign. It moved 78 plain overlayers' shifts by a mean 4%, and seven of those by 0.05 to 0.5 eV.", "lowest_structure_in_r²SCAN+rVV10": "Back bonds broken in the cell: 8 (2 of them to the starting surface's bridging OH, NHₓ or F). Added atoms that lie beneath a neighbour, other than H on N, O or a halogen: 0. Atoms other than H, N, O, S and halogens that lie over 1.2 Å from the starting places that they best match: 1 Ge (up to 4.1 Å; 1 lifted by over 1.5 Å, and at most 3.2). Still whole: 0 of the 4 HF. Formed, and still on the surface: 1 H₃O⁺.", "reaction_energies_eV (negative is downhill)": [{"reaction": "HF(g) → HF(surface, split or whole)", "mean_from_the_starting_surface": {"r²SCAN+rVV10": -0.81, "RPBE": -0.51, "rev-vdW-DF2": -0.71, "HSE06": -0.64}, "methods_on_its_sign": "they agree", "mean_from_2_to_4_in_the_cell": {"r²SCAN+rVV10": -1.11, "RPBE": -0.5, "rev-vdW-DF2": -0.91, "HSE06": -0.81}}], "taking_off_an_atom": {"about": "The energy to take one atom of the surface into the gas, alone or with ligands from within 5 Å. PET-MAD-S ranked up to 12 unlike atoms that have enough within that reach, mostly with only their own and the nearest others, and DFT relaxed what the easiest of those left behind. That had no further search, so each value is an upper bound on its reaction's energy in this cell. A lone atom was taken from a modified site. Bonds and moves are net changes, since a like atom can drop into the hole. Only these products were tried.", "from_this_surface": [{"leaves_as": "GeF₄(g)", "its_unpaired_electrons_in_r²SCAN+rVV10": 0, "energy_eV": {"r²SCAN+rVV10": 1.01, "RPBE": -0.36, "rev-vdW-DF2": 0.62, "HSE06": 0.24}, "methods_on_the_sign": "they disagree, though the two with dispersion agree", "bonds_cut": {"Ge–F": 2}, "its_ligands": "It had 4 of its 4 ligands already.", "atoms_tried": 3, "largest_move_of_the_rest_Å": 0.99, "with_the_rest_in_its_lowest_known_form": {"about": "Another calculation reached a lower structure of the remaining atoms, by taking GeF₄ off the surface with added HF (4 in the cell), in another structure of that surface. Getting there from this one may take several hops, which weren't calculated.", "energy_eV": {"r²SCAN+rVV10": 0.71, "RPBE": -0.25, "rev-vdW-DF2": 0.51, "HSE06": 0.07}}}, {"leaves_as": "H₂O(g)", "its_unpaired_electrons_in_r²SCAN+rVV10": 0, "energy_eV": {"r²SCAN+rVV10": 2.16, "RPBE": 1.22, "rev-vdW-DF2": 1.89, "HSE06": 1.77}, "methods_on_the_sign": "they agree", "bonds_cut": {"O–H": 1}, "net_bonds_gained_by_the_rest": {"F–H": 1}, "its_ligands": "It had 2 of its 2 ligands already.", "atoms_tried": 1, "largest_move_of_the_rest_Å": 1.46, "with_the_rest_in_its_lowest_known_form": {"about": "Another calculation reached a lower structure of the remaining atoms, by taking H₂O off the surface with added HF (4 in the cell), in another structure of that surface. Getting there from this one may take several hops, which weren't calculated.", "energy_eV": {"r²SCAN+rVV10": 1.61, "RPBE": 0.83, "rev-vdW-DF2": 1.46, "HSE06": 1.22}}}]}, "the_modified_layer": {"about": "All in r²SCAN+rVV10, as means over each group. For the surface's own atoms, two numbers are the values before and after the modification. Bonds are judged by distance. A back bond joins two of the starting surface's atoms, other than H and terminal groups, and counts as broken once it's 25% longer or another atom has gone into it. ICOHP (more negative for a stronger covalent bond, and not a bond energy) and the bond order ICOBI come from our DFT code's own, still provisional projection, and compare only between bonds of the same elements. Bader's charges are left out where their basins are in doubt. Löwdin's depend on the projection, and show only trends.", "added_atoms": [{"atoms": "3 F, bonded to 1 Ge", "height_over_those_Å": 0.65, "Bader_charge_e": -0.69, "Löwdin_charge_e": -0.46, "F–Ge": {"length_Å": 1.716, "range_Å": [1.69, 1.75], "ICOHP_eV": -7.64, "ICOBI": 0.67}}, {"atoms": "1 F, bonded to 2 Ge", "height_over_those_Å": -0.1, "Bader_charge_e": -0.74, "Löwdin_charge_e": -0.43, "F–Ge": {"length_Å": 1.925, "ICOHP_eV": -4.36, "ICOBI": 0.35}}, {"atoms": "4 H, bonded to 1 O", "height_over_those_Å": -0.14, "Bader_charge_e": 0.69, "Löwdin_charge_e": 0.44, "H–O": {"length_Å": 0.994, "ICOHP_eV": -8.83, "ICOBI": 0.69}}], "lowest_and_highest_added_atom_over_the_starting_top_Å": [-2.72, 2.45], "mean_distance_to_the_nearest_like_added_atom_Å": {"H": 2.16, "F": 3.13}, "the_surface's_atoms": [{"atoms": "2 Ge, bonded to 1 F of the added atoms", "rise_Å": -0.07, "Bader_charge_e": [2.64, 2.66], "change_of_Löwdin_charge_e": 0.03, "back_bonds_an_atom": {"before": 5.0, "kept": 4.0, "broken": 1.0}, "kept_back_bonds": {"to": "O", "length_Å": [1.922, 1.883], "ICOHP_eV": [-5.27, -5.81], "ICOBI": [0.485, 0.533]}}, {"atoms": "1 lifted Ge, bonded to 3 F of the added atoms", "rise_Å": 3.19, "Bader_charge_e": [2.65, 2.75], "change_of_Löwdin_charge_e": 0.27, "back_bonds_an_atom": {"before": 6.0, "kept": 0.0, "broken": 6.0}}, {"atoms": "1 O, bonded to 1 H of the added atoms", "rise_Å": -0.01, "Bader_charge_e": [-1.31, -1.29], "change_of_Löwdin_charge_e": 0.06, "back_bonds_an_atom": {"before": 3.0, "kept": 2.0, "broken": 1.0}, "kept_back_bonds": {"to": "Ge", "length_Å": [1.882, 1.882], "ICOHP_eV": [-5.73, -5.7], "ICOBI": [0.51, 0.511]}}, {"atoms": "1 lifted O, bonded to 3 H of the added atoms", "rise_Å": 3.07, "Bader_charge_e": [-1.29, -1.21], "change_of_Löwdin_charge_e": 0.25, "back_bonds_an_atom": {"before": 3.0, "kept": 0.0, "broken": 3.0}}], "broken_back_bonds_in_the_cell": 8, "held_by_hydrogen_bonds_alone": {"H₃O⁺": 1}}, "levels_eV": {"about": "The edges are the highest filled and lowest empty levels on the mesh, from the vacuum over the top face. The whole slab's are often states of its untreated back, so the upper half's take only levels with a third or more of their weight above about the starting slab's middle, and can jump by 1 eV or more as a level crosses that share. They are a thin slab's, which may be surface states, and aren't the bulk's ionisation energy or electron affinity.", "edges": {"r²SCAN+rVV10": {"before": {"whole_slab": [-9.72, -6.94], "upper_half": [-9.72, -6.94]}, "after": {"whole_slab": [-8.82, -6.03], "upper_half": [-8.82, -6.03]}}, "HSE06": {"before": {"whole_slab": [-10.74, -6.68], "upper_half": [-10.74, -6.68]}, "after": {"whole_slab": [-9.81, -5.75], "upper_half": [-9.81, -5.75]}}}, "rise_of_the_vacuum_level_over_the_held_atoms'_potential": {"r²SCAN+rVV10": -0.89, "RPBE": -0.87, "rev-vdW-DF2": -0.86, "HSE06": -0.9}}, "other_structures": {"others_that_r²SCAN+rVV10_relaxed_to_within_0.01_to_0.2_eV_a_cell": 2, "some_with_other_sites_or_bonds (which needn't be the next lowest)": [{"r²SCAN+rVV10_energy_above_this_one_eV_a_cell": 0.49, "added_atoms": "4 H bonded to 1 O; 2 F bonded to 1 Ge; 1 F bonded to 1 Ge, with at least one of those over 0.6 Å above it; 1 F bonded to 2 Ge. Broken bonds of the surface's own: 8. New ones: 1."}, {"r²SCAN+rVV10_energy_above_this_one_eV_a_cell": 1.01, "added_atoms": "4 F bonded to 1 Ge; 4 H bonded to 1 O. Broken bonds of the surface's own: 10. New ones: 2."}, {"r²SCAN+rVV10_energy_above_this_one_eV_a_cell": 1.34, "added_atoms": "3 F bonded to 1 Ge; 3 H bonded to 1 O; 1 F bonded to 1 H; 1 H bonded to 1 F. Broken bonds of the surface's own: 5."}]}, "structure": {"about": "Relaxed in r²SCAN+rVV10, in Cartesian Å, and without its 84 deepest atoms.", "cell": [[10.619, 0.0, 0.0], [3.333, 10.083, 0.0], [0.0, 0.0, 32.0]], "added": ["F 9.05 9.62 17.45", "F 3.27 0.55 16.67", "F 5.14 2.13 16.59", "H 3.75 3.06 16.34", "H 2.85 4.30 15.75", "H 2.31 2.79 15.69", "F 2.37 4.10 13.11", "H 4.05 2.65 12.28"], "others": ["Ge 4.94 0.43 16.25", "O 2.83 3.43 16.24", "F 6.44 0.61 15.16", "F 7.76 9.14 15.12", "F 8.82 2.50 15.01", "F 5.21 7.51 15.01", "F 2.86 5.72 14.97", "F 11.24 4.16 14.94", "F 2.03 1.56 14.51", "F 4.85 3.59 14.50", "F 7.02 5.10 14.35", "F 11.65 8.38 14.34", "F 13.90 10.07 14.34", "F 9.33 6.70 14.33", "O 4.67 0.91 13.33", "Ge 8.79 2.50 13.29", "Ge 5.19 7.58 13.29", "O 5.66 9.40 13.24", "O 6.90 2.63 13.23", "O 3.28 7.74 13.22", "O 8.32 0.65 13.21", "Ge 2.85 5.94 13.21", "Ge 11.06 4.21 13.21", "O 9.21 4.37 13.20", "O 7.09 7.43 13.19", "O 11.58 6.05 13.19", "Ge 6.46 0.81 13.17", "O 9.43 9.01 13.15", "Ge 7.52 9.27 13.15", "Ge 5.75 4.16 13.14", "O 4.71 5.74 13.12", "O 10.66 2.39 13.11", "Ge 12.83 9.27 13.08", "Ge 8.12 5.87 13.07", "Ge 10.50 7.54 13.05", "Ge 1.30 0.95 13.04", "O 6.94 5.00 11.96", "O 0.05 0.01 11.94", "O 11.68 8.39 11.92", "O 9.32 6.69 11.92", "O 4.65 3.33 11.90", "O 2.38 1.69 11.87", "O 5.16 7.58 11.32", "O 8.78 2.52 11.31", "O 2.82 5.89 11.31", "O 11.13 4.22 11.31", "O 6.47 0.83 11.28", "O 7.49 9.25 11.27", "Ge 4.00 6.72 10.11", "Ge 9.96 3.35 10.11", "Ge 7.64 1.69 10.10", "Ge 6.31 8.40 10.09", "Ge 1.68 5.03 10.09", "Ge 2.33 1.68 10.07", "Ge 5.31 0.01 10.06", "O 7.43 6.85 10.06", "O 5.11 5.18 10.06", "O 8.76 0.14 10.06", "O 9.76 8.54 10.05", "O 8.84 4.90 10.05", "O 11.18 6.58 10.04", "O 2.89 8.26 10.04", "O 6.52 3.22 10.03", "O 11.06 1.82 10.02", "O 2.79 3.51 10.01", "Ge 6.97 5.03 10.01", "Ge 0.01 0.00 10.00", "O 4.21 1.54 10.00", "O 5.20 9.93 10.00", "Ge 11.64 8.40 9.99", "Ge 9.30 6.72 9.99", "Ge 4.65 3.35 9.98"]}, "run_times": ["r²SCAN+rVV10 relaxation of the starting surface in our DFT code, with other functionals' single points (156 atoms): 746 s on 16 vCPUs (AMD EPYC).", "r²SCAN+rVV10 relaxations of a gas in our DFT code, with other functionals' single points, 3 runs (2 to 5 atoms): 71 to 1,851 s each on 8 vCPUs (AMD EPYC).", "relaxations with the treatment undone, on the learned potential PET-MAD-S (1.6): 51 s on 16 vCPUs (AMD EPYC 9755).", "HSE06 single points in our DFT code, from r²SCAN+rVV10's states, 2 runs (156 to 164 atoms): 59 to 117 s each on one H100.", "basin hopping on the learned potentials PET-MAD-XS and PET-MAD-S (1.6), 5 runs (164 atoms): 3,160 to 5,280 s each on 16 vCPUs (AMD EPYC, Intel Xeon).", "random changes to structures, with no calculation: 9 s on 4 vCPUs (AMD EPYC).", "relaxations with a learned potential, and not DFT, 4 runs (164 atoms): 3 to 49 s each on one shared H100.", "r²SCAN+rVV10 relaxations of a coverage's candidates in our DFT code, with other functionals' single points, 4 runs (164 atoms): 1,512 to 4,099 s each on 16 vCPUs (AMD EPYC, AMD EPYC 9755).", "r²SCAN+rVV10 relaxations of the surfaces that products leave behind, in our DFT code, with other functionals' single points (159 atoms): 2,789 s on 16 vCPUs (Intel Xeon 6975P-C)."]}